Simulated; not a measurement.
{"subject": "Diffusion of one Co adatom on Re(0001)", "series": ["Adatoms on Re(0001), in which the adatom changes", "Co adatoms on metals' close-packed faces, in which the substrate's metal changes"], "substrate": "The cell has Re₆₄ and one adatom, in 11.01 × 11.01 Å at 60°, and is 22.2 Å high. It was cut from the hcp crystal (a = 2.752 Å in r²SCAN+rVV10, and r²SCAN+rVV10's c/a of 1.618), with close-packed rows along x, and its lowest 32 atoms are held. The clean slab was relaxed in each semilocal method, also from one random shake, which found nothing lower by over 0.02 eV. No other reconstruction was tried, whatever the real face does.", "method": {"r²SCAN+rVV10": "Plane-wave PAW in the DFT code, with a cutoff of 510 eV (the middle of a smooth one), 3 × 3 k-points centred on Γ, Gaussian smearing of 0.15 eV extrapolated to zero, and a dipole correction. Spin is collinear, with a free moment. Each site and saddle is converged to 0.03 eV/Å on DFT's own forces, and each saddle's DFT curvature along its path is negative or nearly zero, unless a doubt says otherwise. Forces had an SCF tolerance of 1e-6 eV an atom, which is looser than the default. Each energy had the default, and the program's search for lower electronic states.", "PBEsol": "Converged in the same way at its own lattice constant (-0.0%), with a cutoff of 420 eV. Its points began at r²SCAN+rVV10's, and it had no search of its own for other sites or paths.", "RPBE": "Converged in the same way at its own lattice constant (+1.2%), with a cutoff of 420 eV. Its points began at r²SCAN+rVV10's, and it had no search of its own for other sites or paths.", "search": "The learned potential PET-OMat-S v1.0.0, corrected to this case's 12 r²SCAN+rVV10 points, proposed the structures. From 6 unlike places it found 2 sites and traced 2 paths between sites, and 4 exchanges with one surface atom, of which DFT followed the lowest if it came within about 0.6 eV of the hops. Every energy here is DFT's, but which sites a saddle joins, and the stability of each point in other directions, rest on that corrected potential. An exchange that DFT didn't follow can still end far below the adatom's lowest site.", "left_out": "The energies have no zero-point or thermal part, and no spin–orbit coupling. The cell is neutral, and the surface has no defects but those named."}, "known_errors": ["Against 87 measured barriers on flat faces, mostly of metals, r²SCAN+rVV10's median error is 26% (0.08 eV), more often too high than too low, which misses our mark of 20%. Between cases that share an adatom or a substrate and differ by over 0.1 eV, it has the right order in 169 of 186 pairs, with a mean error of 47% of the mean difference. The measurements have errors too, and those of different laboratories sometimes differ severalfold. On the 67 that all three have, the median errors are 25% in r²SCAN+rVV10, 26% in PBEsol and 19% in RPBE.", "Against 26 measured adsorption energies of metal atoms, nearly all on metals, r²SCAN+rVV10's median error is 26% (0.53 eV; always guessing the measured median gives 15%), and it binds too strongly in 21. That misses our mark of 10%.", "A harder search from other starts, begun on another potential, was made for 24 random cases of this sort. It changed none of 31 barriers by over 0.03 eV, and 2 more had a value in only one of the searches. Rearranged structures are only met by chance, and it met one over 0.1 eV below the usual search's lowest in 1 of those cases. In one its lowest site was 1.6 eV (20%) higher.", "In 15 random cases on flat metals, two more layers with a finer k-mesh and more vacuum changed barriers by a mean of 0.01 eV (2% of their mean size) and at most 0.03 eV, and adsorption energies by a mean of 0.04 eV (1% or less of their mean size) and at most 0.14 eV. In 1 case the larger cell gave no barrier. In one more the two cells' lowest sites were unlike structures, 2.8 eV apart.", "In 11 random cases on flat metals, a wider cell changed barriers by a mean of 0.01 eV (3% of their mean size) and at most 0.07 eV, and adsorption energies by a mean of 0.04 eV (1% of their mean size) and at most 0.11 eV. In one more the two cells' lowest sites were unlike structures, 1.1 eV apart."], "meanings": "An adsorption energy is from the clean slab and the free atom, and is negative where the atom binds. A barrier for hopping is the highest saddle on the lowest route that was found from the adatom's lowest site to a copy of it, less that site's energy. A structure counts as rearranged, and not as a site, if an atom of the slab has left its place, or if the adatom lies over 2 Å below where it would touch the slab from above (by covalent radii).", "energies_eV": {"barrier for hopping, in the easiest direction": {"r²SCAN+rVV10": 0.205, "PBEsol": 0.346, "RPBE": 0.259}, "adsorption energy": {"r²SCAN+rVV10": -4.152, "PBEsol": -4.901, "RPBE": -3.67}}, "agreement_between_methods": ["The barrier for hopping spans 0.141 eV among these 3 methods, or 52% of their mean size.", "The adsorption energy spans 1.231 eV among these 3 methods, or 29% of their mean size.", "They agree on the sign of each energy that more than one of them gives."], "rates_per_second": {"about": "At 25, 100, 250 and 400 °C, for crossing one copy of that saddle from the site that its barrier counts from, by transition-state theory with no tunnelling or recrossing. Every method takes r²SCAN+rVV10's prefactors, which treat the adatom alone, on a held slab, as a quantum harmonic oscillator. The prefactors haven't been checked against measurements, and an error of 0.1 eV in a barrier changes a rate 49-fold at 25 °C and 5.6-fold at 400 °C.", "hopping, in the easiest direction": {"prefactor": "3.0e12, 3.0e12, 3.0e12, 3.0e12 (from vibrations of 3.5, 3.5 and 6.1 THz at the site, and 4.3 and 5.8 THz across the saddle)", "r²SCAN+rVV10": "1.0e9, 5.1e9, 3.2e10, 8.7e10", "PBEsol": "4.3e6, 6.4e7, 1.4e9, 7.7e9", "RPBE": "1.3e8, 9.5e8, 9.6e9, 3.4e10", "fastest_over_slowest": "2.4e2, 80, 23, 11"}}, "routes_in_r²SCAN+rVV10": {"barrier for hopping, in the easiest direction": "Routes of this height span the whole plane. On the corrected potential one of them has 2 moves, of 1.6 and 1.6 Å, and advances by (-2.8, 0.0) Å."}, "sites_and_saddles_in_r²SCAN+rVV10": {"lowest site": {"place": "an hcp hollow (above an atom of the second layer)", "nearest_neighbours_A": "1 Re at 2.45, 2 Re at 2.46", "height_over_the_clean_slab's_outermost_atom_A": 1.88, "most_displaced_atom_of_the_slab": "Re, by 0.07 Å", "adatom's_Bader_charge_e": 0.06, "adatom's_Hirshfeld_moment_muB": 2.09, "cell's_moment_muB": 2.53, "change_in_the_work_function_eV": -0.41, "atoms_around_the_adatom_A": "Co 0.00 0.00 0.00; Re 1.42 -0.82 -1.83; Re 0.00 1.64 -1.83; Re -1.42 -0.82 -1.83; Re 2.74 1.59 -1.87; Re 0.00 -3.17 -1.87; Re -2.75 1.59 -1.87; Re 0.00 0.00 -3.90"}, "saddle of the hop": {"energy_over_the_lowest_site_eV": 0.205, "place": "a bridge", "nearest_neighbours_A": "2 Re at 2.40", "height_over_the_clean_slab's_outermost_atom_A": 1.92, "most_displaced_atom_of_the_slab": "Re, by 0.08 Å", "adatom's_Bader_charge_e": 0.1, "adatom's_Hirshfeld_moment_muB": 2.21, "cell's_moment_muB": 2.65, "change_in_the_work_function_eV": -0.42, "adatom's_rough_share_of_the_motion_along_the_path": 0.96, "atoms_around_the_adatom_A": "Co 0.00 0.00 0.00; Re -0.74 1.26 -1.91; Re 0.72 -1.27 -1.90; Re 2.03 1.17 -1.86; Re -2.04 -1.18 -1.87; Re -0.69 -0.40 -3.97; Re 0.69 3.58 -1.93; Re 3.45 -1.19 -1.93; Re -3.45 1.19 -1.92; Re -0.69 -3.59 -1.92"}, "other site 1": {"energy_over_the_lowest_site_eV": 0.079, "place": "an fcc hollow (above no atom of the second layer)", "nearest_neighbours_A": "3 Re at 2.49", "height_over_the_clean_slab's_outermost_atom_A": 1.92, "most_displaced_atom_of_the_slab": "Re, by 0.07 Å", "adatom's_Bader_charge_e": 0.1, "adatom's_Hirshfeld_moment_muB": 2.26, "cell's_moment_muB": 2.79, "change_in_the_work_function_eV": -0.44, "atoms_around_the_adatom_A": "Co 0.00 0.00 0.00; Re -1.42 0.82 -1.88; Re 0.00 -1.63 -1.88; Re 1.42 0.82 -1.88; Re 2.75 -1.59 -1.92; Re -2.75 -1.59 -1.92; Re 0.00 3.18 -1.92"}}, "clean_surface": {"work_function_eV": {"r²SCAN+rVV10": 5.11, "PBEsol": 5.07, "RPBE": 4.8}, "top_layer's_d_band_centre_from_the_Fermi_level_eV": {"r²SCAN+rVV10": {"Re": -0.39}}}, "free_atom": {"moment_muB": {"r²SCAN+rVV10": 3.0, "PBEsol": 3.0, "RPBE": 3.0}}, "run_times": ["r²SCAN+rVV10 relaxation of a bulk metal in the DFT code (2 atoms): 15 s on 8 vCPUs (AMD EPYC).", "r²SCAN+rVV10 relaxation of a clean slab (64 atoms): 492 s on 16 vCPUs (AMD EPYC).", "search for sites and paths on the learned potential PET-OMat-S v1.0.0 (65 atoms): 96 s on 8 vCPUs (Intel Xeon).", "r²SCAN+rVV10 single points that steer the search in the DFT code, 3 runs (65 atoms): 165 to 448 s each on 16 vCPUs (AMD EPYC 9755, Intel Xeon, Intel Xeon 6975P-C).", "search for sites and paths on the learned potential PET-OMat-S v1.0.0, corrected to the DFT points so far, 3 runs (65 atoms): 78 to 195 s each on 8 vCPUs (AMD EPYC).", "r²SCAN+rVV10 points that settle a minimum, and its search for lower states, in the DFT code, 2 runs (65 atoms): 592 to 1,477 s each on 16 vCPUs (AMD EPYC, Intel Xeon).", "r²SCAN+rVV10 points that settle a saddle, and its search for lower states, in the DFT code (65 atoms): 777 s on 16 vCPUs (AMD EPYC).", "r²SCAN+rVV10 single point of a clean slab, with the search for lower states, in the DFT code (64 atoms): 801 s on 16 vCPUs (Intel Xeon 6975P-C).", "r²SCAN+rVV10 states of a free atom in the DFT code (1 atoms): 152 s on 8 vCPUs (AMD EPYC).", "r²SCAN+rVV10 single points for the adatom's vibrations in the DFT code, 2 runs (65 atoms): 1,009 to 2,188 s each on 16 vCPUs (Intel Xeon, Intel Xeon 6975P-C).", "PBEsol relaxation of a bulk metal in the DFT code (2 atoms): 9 s on 8 vCPUs (AMD EPYC).", "PBEsol relaxation of a clean slab, 2 runs (64 atoms): 19 to 189 s each on 16 vCPUs (AMD EPYC).", "PBEsol single point of a clean slab, with the search for lower states, in the DFT code (64 atoms): 184 s on 16 vCPUs (AMD EPYC).", "PBEsol states of a free atom in the DFT code (1 atoms): 26 s on 8 vCPUs (AMD EPYC).", "PBEsol points that settle a minimum, and its search for lower states, in the DFT code, 2 runs (65 atoms): 334 to 354 s each on 16 vCPUs (AMD EPYC, Intel Xeon).", "PBEsol points that settle a saddle, and its search for lower states, in the DFT code (65 atoms): 519 s on 16 vCPUs (AMD EPYC).", "RPBE relaxation of a bulk metal in the DFT code (2 atoms): 8 s on 8 vCPUs (AMD EPYC).", "RPBE relaxation of a clean slab, 2 runs (64 atoms): 14 to 177 s each on 16 vCPUs (AMD EPYC).", "RPBE single point of a clean slab, with the search for lower states, in the DFT code (64 atoms): 188 s on 16 vCPUs (AMD EPYC).", "RPBE states of a free atom in the DFT code (1 atoms): 30 s on 8 vCPUs (AMD EPYC).", "RPBE points that settle a minimum, and its search for lower states, in the DFT code, 2 runs (65 atoms): 302 to 403 s each on 16 vCPUs (AMD EPYC, Intel Xeon).", "RPBE points that settle a saddle, and its search for lower states, in the DFT code (65 atoms): 416 s on 16 vCPUs (AMD EPYC)."]}